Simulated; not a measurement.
{"formula": "MoNi6Pd", "space_group": "P4/mmm", "property": "magnetic ground state among collinear orders", "method": {"name": "r²SCAN", "program": "dft", "known_error": "On metals of V to Ni other than oxides and halides in our tests, it told rightly whether a magnet has a net moment or is an antiferromagnet in 82 of 96, made strong magnets' net moments 14% too large on average, and gave moments to 13 of 22 that have no magnetic order. Its competing phases and elements may have used any of our builds. Put on one zero, their energies agreed within 0.13 meV per atom in nine of ten, but about one magnetic run in fifty ended in another state."}, "notes": ["The moments are spins alone, and a site's is that within a sphere whose radius is about 0.4 of its atom's shortest bond.", "A label such as Ni2 counts that element's sites, in the structure's order.", "Plain r²SCAN's moments in the antiferromagnetic metals that we tested were about right where the measured ones are large, but 1 to 2 μB too high where those are about 2 μB or less. Plain r²SCAN also gives moments, small or large, to many metals that have no magnetic order."], "caution": "Some of these results are doubtful; see the notes after them.", "structure": {"cell": {"a": 3.596, "c": 7.188}, "sites": [["Mo", "1a", 0, 0, 0], ["Ni", "1c", 0.5, 0.5, 0], ["Ni", "1d", 0.5, 0.5, 0.5], ["Ni", "4i", 0, 0.5, 0.241], ["Pd", "1b", 0, 0, 0.5]], "relaxed_in": "r²SCAN", "starting_structure": "a calculated one from the Alexandria database"}, "values": {"magnetic_order": "antiferromagnetic", "kind_of_order_is_decided_in_this_method": true, "net_moment_μB_per_formula_unit": 0.0, "site_moments_μB": {"Ni2": [0.66, -0.66]}, "list_of_orders": [{"order": "the ground state's order (spins opposed in half of the Ni2–Ni2 pairs at 3.60 Å and all at 7.15 Å)", "energy_meV_per_magnetic_atom": -16.1}, {"order": "spins opposed in half of the Ni2–Ni2 pairs at 3.60 Å and none at 7.15 Å", "energy_meV_per_magnetic_atom": -12.7}, {"order": "parallel spins (0.4 μB on Ni)", "energy_meV_per_magnetic_atom": 0}, {"order": "no moments", "energy_meV_per_magnetic_atom": 6.3}]}, "ground_state": {"method": "r²SCAN", "program": "dft", "energy_above_hull_meV_per_atom": 52}, "notes_on_the_results": {"notes": ["By their coarse meshes of k-points, the list's energies can be several meV off.", "Spins are opposed in half of the Ni2–Ni2 pairs at 3.60 Å and in all at 5.09 Å. The spins form alternating (101) layers, 3.2 Å apart.", "This is the lowest state found from seven collinear starts. The list's distances and energies, per magnetic atom, are from rougher runs with fewer k-points, on the structure relaxed from parallel spins. With the two compared states relaxed and with the full k-points, this state lies 18.3 meV per magnetic atom below parallel spins. The atoms that count as magnetic here are 1/6 of the Ni."]}}